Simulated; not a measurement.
{"property": "capture of carriers at a defect's level", "host": "bixbyite In₂O₃", "formula": "In2O3", "space_group": "Ia-3", "defect": "Ge on a site of In next to N on a site of O", "symbol": "Ge_In–N_O", "level": "(+2/+1)", "lies_on": "site 1 of In's 2 kinds (6 O at a mean 2.18 Å in the crystal)", "method": "Every value is calculated by DFT, and not measured, in our plane-wave PAW DFT code. Each is under its method's name: the screened hybrid HSE06; DD-r²SCAN, which is r²SCAN with a share of 1/ε∞ = 0.232 of unscreened exact exchange; the middle-range hybrid HISS; or plain r²SCAN, whose gap is too narrow. The cell has 160 sites, on r²SCAN's lattice, with one mean-value k-point and smooth cutoffs centred on 510 eV (HSE06 and HISS) and 540 eV (DD-r²SCAN and r²SCAN). Each charge's start came from a search of many sites, shapes and spins in r²SCAN and HSE06, on an earlier build. HSE06 relaxed those starts. To find two states that a downhill path joins, one charge's structure is then given the other charge and relaxed. Each method relaxed both states at those spins, and followed each along the line through the minima, with closed shells kept unpolarised. Lower electronic states were searched for at both minima's structures, and not at the other points. The points take a looser SCF tolerance than the default, which moved a test's energy by under 0.2 meV. Where the carrier leaves its orbital on the defect, the difference of the two curves is extended as a straight line. Levels have Kumagai and Oba's correction (Phys. Rev. B 89, 195205), and count from that method's own band edges. The ions beyond the cell are added, as a second vibration that a point charge displaces, to the relaxation energies, Huang–Rhys factors, light, barriers and cross-sections. Cross-sections follow Alkauskas, Yan and Van de Walle (Phys. Rev. B 90, 075202), on each method's anharmonic curves. All take HSE06's electron–phonon coupling with the bands within 26 meV of the edge, uncorrected for the cell's charge, and a point charge's Sommerfeld factor at HSE06's harmonic mean mass. That analysis is by our own code. There is no spin–orbit coupling, dispersion term, vibrational entropy or narrowing of the gap by vibrations.", "lab_check": {"result": "This kind missed most of the marks that were set before it was compared with measurements. Only its levels passed. The figures are HSE06's, mostly for Si, Ge and GaN, and no gate oxide or silicon nitride was checked.", "levels": "Passed in HSE06 and DD-r²SCAN, and missed in the other two. 55 of 57 were found, and missed by 0.13 eV on average (10% of the gap), and by up to 0.67. DD-r²SCAN's missed by 0.13, HISS's by 0.18 and r²SCAN's by 0.28. Differences within a host missed by 0.14 eV, which is 90% of their mean size, though those over 0.2 eV had the right sign in 93% of pairs. The only three in oxides (Ga₂O₃ and ZnO) were all about 0.4 eV too shallow (34 to 71% of their depth). HSE06's gaps of GaN and AlN are 8% too narrow, and the other hybrids' 5 to 16% too wide. Oxides' gaps may be further off.", "relaxation_energies": "Missed. 20 were too large by 0.17 eV on average (53% of the measured mean), as an offset and not a factor, and the other hybrids' were larger still. In GaN about 0.07 eV of that comes from how the measured ones are defined. Changes within a host were good to 28%, and those over 0.1 eV had the right sign in 96% of pairs. Ten phonon energies were 37% too low, largely as they leave out the ions beyond the cell.", "light": "Missed. All 16 energies were too low, by 0.45 eV on average (17%; DD-r²SCAN's missed by 12% and HISS's by 11%) and by up to 1.3 in ZnO, though changes over 0.2 eV within a host all had the right sign. Ten widths in GaN were within 11% on average, but their order was unreliable.", "cross_sections": "Missed badly. 30 of 44 got a value. The 16 that release under three times their relaxation energy were off by a median factor of 10, and by up to 10⁵. The other 14 were off by a median factor of about 6,000, and by up to 10¹⁰ or more, nearly all too low, as were all 7 at attractive centres.", "barriers": "Missed. The cross-sections' own had a value for only 11, which missed by 0.02 eV on average, or as much as their size. Of the 16 classical barriers on the curves, 8 were under 0.1 eV, and the rest were 0.12 to 2.3 eV. So a high barrier or a small cross-section here doesn't show that the real capture is slow."}, "known_error": "A random sample, of 69 levels of 25 defects, was repeated in HSE06 in a cell about twice as large, at one k-point. In gaps over 2 eV the levels moved by 0.3% of the gap on average, the relaxation energies by 1.5% of their mean and the barriers by 5% of theirs. In narrower gaps those were 1.3%, 7% and 27%, the last mostly in a few cases. Cross-sections typically moved under twofold, but at worst by over 10⁵ (in Ge). By the later, fuller set of those repeats, about one in nine distances between the minima, and one in seven Huang–Rhys factors, moved by 10% or more. Searching 26 crossings in all coordinates changed their barriers by about 20% of their mean, and lowered 5 by over 0.1 eV. In a small cell, VASP's HSE06 repeated 172 sums of the two relaxation energies to 0.3% of their mean in the wider gaps, and to 0.5% in the narrower. In one more it ended in another electronic state, and was 55% higher. A barrier that rests on an extended curve is rough. Searching 61 defects again, with three times the random moves, found a lower state at 7 of their 183 stable charges (4%).", "definitions": "Q is the mass-weighted distance along the straight line from the higher charge's minimum (x = 0) to the lower's (x = 1). A charge's relaxation energy is its energy at the other's structure above its own minimum. Its phonon energy is from the cell's curvature along Q about that minimum, and its Huang–Rhys factor counts the phonons in its relaxation. A barrier on the curves is the least classical energy at which the two states meet, with the carrier at its band's edge. Tunnelling or a crossing off the line can make a real activation energy far lower, and a repulsive centre's field adds to it. Marcus's is (released − λ)²/4λ, for the mean relaxation energy λ, where the two are within twofold. A capture is inverted if it releases more than the final charge's relaxation energy. Light's energies are vertical ones, between the level and that band's edge. They're given where they lie in the gap and both charges keep the carrier on the defect, and don't show that it glows. A width is at half height, for a Gaussian. It takes one vibration along the line for all those in the cell, and so is narrower than they would give wherever soft and stiff ones both take part. A cross-section is for direct capture by many phonons alone, into one final structure, and is the coefficient over √(3kT/m), with the density-of-states mass. It leaves out capture through excited or hydrogen-like states, other vibrations, Auger capture and light, so a real one can be far larger. The carrier is taken to be in its band, though many oxides trap holes by themselves. A host's atom between the sites, with an empty site beside it, has sometimes just swung aside by about 1 Å, with its bonds whole. A small v is a vacancy.", "notes_with_values_in_HSE06_unless_they_name_another_method": ["In this host HSE06 traps a hole with no defect, about 0.12 eV from its band's edge. So a defect binds one only by as much as its level is deeper than that.", "Some of these results are doubtful; see the notes after them."], "band_gap_eV": {"HSE06": 2.6, "DD-r²SCAN": 3.52, "HISS": 3.55, "r²SCAN": 1.67}, "level_above_valence_band_eV": {"HSE06": 1.08, "DD-r²SCAN": 1.28, "HISS": 1.44, "r²SCAN": 0.2}, "distance_between_the_minima_u½Å": {"HSE06": 5.84, "DD-r²SCAN": 5.83, "HISS": 5.97, "r²SCAN": 5.64}, "longest_move_of_an_atom_Å": {"HSE06": 0.95, "DD-r²SCAN": 0.95, "HISS": 0.97, "r²SCAN": 0.91}, "part_of_each_relaxation_energy_from_ions_beyond_the_cell_eV": 0.22, "states": [{"charge": 2, "net_spin_μB": 0, "structure_in_HSE06": "One Ge lies on a 6-fold site of In, with 5 O at 1.95 to 1.99 Å and 1 N at 2.04 Å. One N lies 0.63 Å from a 4-fold site of O, with 1 O at 1.56 Å, 1 Ge at 2.04 Å and 2 In at 2.20 to 2.29 Å. Those two atoms are 2.04 Å apart. Of the host's other atoms, these have drawn apart: In–O from 2.23 to 3.29 Å.", "relaxation_is_a_rough_one_from_an_extended_curve_in": "r²SCAN", "relaxation_energy_eV": {"HSE06": 1.87, "DD-r²SCAN": 1.93, "HISS": 2.19, "r²SCAN": 1.16}, "phonon_energy_meV": {"HSE06": 59, "DD-r²SCAN": 58, "HISS": 63, "r²SCAN": 51}, "Huang_Rhys_factor": {"HSE06": 31.0, "DD-r²SCAN": 33.0, "HISS": 34.0, "r²SCAN": 21.0}}, {"charge": 1, "net_spin_μB": 1, "structure_in_HSE06": "One Ge lies on a 6-fold site of In, with 5 O at 1.92 to 1.99 Å and 1 N at 1.96 Å. One N lies 0.31 Å from a 4-fold site of O, with 1 Ge at 1.96 Å, 3 In at 2.21 to 2.50 Å and 4 O at 2.64 to 2.86 Å. Those two atoms are 1.96 Å apart.", "relaxation_is_a_rough_one_from_an_extended_curve_in": "HSE06, DD-r²SCAN, HISS and r²SCAN", "relaxation_energy_eV": {"HSE06": 3.46, "DD-r²SCAN": 4.01, "HISS": 4.28, "r²SCAN": 3.05}, "phonon_energy_meV": {"HSE06": 38, "DD-r²SCAN": 39, "HISS": 40, "r²SCAN": 36}, "Huang_Rhys_factor": {"HSE06": 89.0, "DD-r²SCAN": 100.0, "HISS": 110.0, "r²SCAN": 81.0}}], "electron_capture": {"reaction": "Ge_In–N_O(+2) + e⁻ → Ge_In–N_O(+1)", "centre": "attractive", "energy_released_eV": {"HSE06": 1.53, "DD-r²SCAN": 2.24, "HISS": 2.1, "r²SCAN": 1.47}, "barrier_rests_on_an_extended_curve_in": "HSE06, DD-r²SCAN, HISS and r²SCAN", "Marcus's_barrier_eV": {"HSE06": 0.12, "HISS": 0.1}, "no_cross_section": "No usable electron–phonon coupling was obtained."}, "hole_capture": {"reaction": "Ge_In–N_O(+1) + h⁺ → Ge_In–N_O(+2)", "centre": "repulsive", "energy_released_eV": {"HSE06": 1.08, "DD-r²SCAN": 1.28, "HISS": 1.44, "r²SCAN": 0.2}, "Marcus's_barrier_eV": {"HSE06": 0.24, "HISS": 0.25}, "no_cross_section": "No usable electron–phonon coupling was obtained."}, "agreement_between_methods": {"the_level_lies": {"in the gap's lower half": "HSE06, DD-r²SCAN, HISS and r²SCAN"}, "the_lower_barrier_on_the_curves_is": {"the hole's": "HSE06, DD-r²SCAN and HISS", "the electron's": "r²SCAN"}, "the_electron's_capture_is": {"not inverted": "HSE06, DD-r²SCAN, HISS and r²SCAN"}, "the_hole's_capture_is": {"not inverted": "HSE06, DD-r²SCAN, HISS and r²SCAN"}, "range_of_λ_among_the_hybrids_as_percent_of_its_mean": 19}, "atoms_in_HSE06": {"orbital_that_takes_the_carrier": "By Löwdin's projections at x = 0.5 and one k-point, which can make like atoms differ, it has 56% on N1 (mostly p), 23% on O1 (mostly p) and 5% on O4 (mostly p), and 2% on the half of the atoms that is furthest from the defect.", "bonds_and_near_distances_that_change_most_Å_from_+2_to_+1": ["O1–N1 1.557 → 2.848", "In7–O1 3.288 → 2.227", "In3–N1 2.897 → 2.504", "In5–O1 2.410 → 2.172", "O1–In4 2.333 → 2.192", "In6–O4 2.387 → 2.256"], "columns": "atom | place at x = 0, in Å from the defect's middle | move to x = 1, in Å | moments at x = 0 and 1, in μB | Bader charges likewise", "nearest_atoms": ["Ge1 | -0.29 0.81 0.55 | 0.06 0.07 -0.01 | 0.00 0.02 | 2.44 2.45", "N1 | 0.29 -0.81 -0.55 | 0.23 0.33 -0.10 | 0.00 0.73 | -0.93 -1.18", "O1 | -0.67 -2.03 -0.50 | -0.50 -0.73 -0.34 | 0.00 0.04 | -0.94 -1.30", "O2 | -0.99 2.17 1.75 | 0.01 0.00 0.01 | 0.00 0.00 | -1.31 -1.31", "O3 | -1.59 -0.33 1.47 | 0.07 -0.03 -0.12 | 0.00 0.01 | -1.31 -1.31", "O4 | 1.05 1.93 -0.35 | 0.04 0.15 0.02 | 0.00 0.07 | -1.30 -1.29", "O5 | 1.00 0.08 1.86 | 0.02 0.03 0.01 | 0.00 0.00 | -1.31 -1.32", "O6 | -1.50 1.67 -0.76 | 0.03 0.05 -0.01 | 0.00 0.00 | -1.30 -1.31", "In1 | -0.19 -1.57 -2.56 | -0.05 -0.04 0.18 | 0.00 0.01 | 1.95 1.93", "In2 | 2.26 -1.29 0.49 | 0.04 0.04 -0.01 | 0.00 0.01 | 1.93 1.93", "In3 | 2.01 0.95 -2.08 | 0.01 0.00 0.02 | 0.00 0.04 | 1.94 1.94", "In4 | -2.74 -1.89 0.57 | 0.01 -0.09 -0.08 | 0.00 0.00 | 1.98 1.97", "In5 | -0.13 -4.12 0.57 | -0.07 -0.04 -0.06 | 0.00 0.00 | 1.97 1.98", "In6 | 2.33 3.74 0.53 | -0.01 0.02 0.00 | 0.00 0.00 | 1.96 1.97", "In7 | -2.47 -4.26 -2.11 | 0.07 0.08 0.07 | 0.00 0.00 | 1.93 1.97"]}, "curves_in_HSE06": {"columns": "x | Q in u½Å | the cell's energy in eV above its own minimum, of Ge_In–N_O(+2) | of Ge_In–N_O(+1). Brackets mark a point that the curve leaves out, as one charge's electrons are changing their state there or before it, and a dash one that wasn't obtained.", "points": ["-0.32 | -1.86 | 2.674 | (4.353)", "-0.26 | -1.50 | 1.459 | (3.139)", "-0.19 | -1.08 | 0.632 | (2.314)", "-0.13 | -0.78 | 0.293 | (1.976)", "0.00 | 0.00 | 0.000 | (1.683)", "0.12 | 0.73 | 0.140 | (1.815)", "0.25 | 1.46 | 0.431 | (1.959)", "0.38 | 2.19 | 0.753 | 1.416", "0.50 | 2.92 | 1.046 | 0.932", "0.62 | 3.65 | 1.284 | 0.555", "0.75 | 4.38 | 1.457 | 0.268", "0.88 | 5.11 | 1.557 | 0.074", "1.00 | 5.84 | 1.647 | 0.000", "1.18 | 6.87 | 1.957 | 0.208", "1.29 | 7.53 | 2.426 | 0.656", "1.40 | 8.16 | 3.240 | 1.468", "1.49 | 8.72 | 4.444 | 2.680"]}, "host_crystal": {"primitive_cell_Å": ["5.0785 5.0785 5.0785", "5.0785 -5.0785 -5.0785", "-5.0785 5.0785 -5.0785"], "supercell_matrix": [[-1, 1, 0], [-1, -1, -2], [-1, -2, -1]], "nearest_image_Å": 14.4, "means_over_directions_in_r²SCAN": {"optical_permittivity": 4.31, "static_permittivity": 10.5, "mean_longitudinal_optical_phonon_meV": 70}, "masses_of_one_band_and_valley_in_HSE06": {"electron": {"density_of_states": 0.22, "harmonic_mean": 0.22}, "hole": {"density_of_states": 5.0, "harmonic_mean": 4.4}}}, "notes_on_the_results": {"notes_with_values_in_HSE06_unless_they_name_another_method": ["This Ge_In–N_O(+2) lies 0.52 eV above the lowest that was found at that charge, which lies on site 2 of In's 2 kinds (6 O at a mean 2.19 Å in the crystal). The level between the two charges' lowest states, which needs a change of site, is at 1.60 eV from the valence band's edge.", "At the other charge's structure Ge_In–N_O(+2) has a lower electronic state than the one whose values are given: by 0.74 eV in HSE06 (net spin 2 μB), 1.02 eV in DD-r²SCAN (net spin 2 μB) and 0.99 eV in HISS (net spin 2 μB).", "Ge_In–N_O(+1) is never the lowest charge (a negative U), by at least 0.02 eV: +2 and 0 are equal at 1.58 eV from the valence band's edge, though their lowest states and its own aren't all on one kind of site.", "In HSE06, DD-r²SCAN, HISS and r²SCAN an atom moves by over 0.6 Å, so one straight vibration describes the change only roughly."]}, "run_times": ["HSE06 relaxation and search for lower electronic states in our DFT code, 4 runs (160 atoms): 28 to 51 s each on one H100.", "HSE06 in our DFT code: both charges' relaxations, the points of both curves, and the searches for lower electronic states (160 atoms): 324 s on one H100.", "HSE06 relaxation of the perfect supercell, and band edges in the primitive cell, in our DFT code (160 atoms): 18 s on one H200.", "DD-r²SCAN in our DFT code: both charges' relaxations, the points of both curves, and the searches for lower electronic states (160 atoms): 433 s on one H100.", "DD-r²SCAN relaxation of the perfect supercell, and band edges in the primitive cell, in our DFT code (160 atoms): 17 s on one H100.", "HISS in our DFT code: both charges' relaxations, the points of both curves, and the searches for lower electronic states (160 atoms): 427 s on one H100.", "HISS relaxation of the perfect supercell, and band edges in the primitive cell, in our DFT code (160 atoms): 38 s on one H200.", "r²SCAN in our DFT code: both charges' relaxations, the points of both curves, and the searches for lower electronic states (160 atoms): 1,288 s on 32 vCPUs (Intel Xeon 6975P-C).", "r²SCAN relaxation of the perfect supercell, and band edges in the primitive cell, in our DFT code (160 atoms): 28 s on 32 vCPUs (AMD EPYC)."]}